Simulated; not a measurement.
{"material": "amorphous Si₀.₉Al₀.₁O₀.₄₃N₁.₀₁ on GaN", "family": "amorphous insulators on GaN and silicon carbide", "design": {"channel": "GaN", "host": "Si", "guest": "Al", "share": 0.1, "nitrogen": 0.7}, "what": "one periodic stack of amorphous Si₀.₉Al₀.₁O₀.₄₃N₁.₀₁ and GaN(0001), with two interfaces", "formula": "Al6Ga120H18N182O27Si51", "method": "Quenched from the melt with the learned potential PET-MAD, and partly relaxed in r²SCAN with the channel's inner planes held. The barriers use this stack's line-up, HSE06 edges for the channel, and dielectric-dependent PBE0 edges for the vibrating glass. The channel is two mirrored halves, whose backs are capped with hydrogen and face each other across a gap.", "check_against_measurements": {"summary": "Barriers for holes were compared with 18 photoemission values from three groups, mostly of simple oxides on GaN. A change of insulator within one group's values was 0.63 eV off, against 1.03 eV for predicting no change, but among the metal oxides alone it was hardly better than predicting no change. Barriers for electrons failed the same check (1.6 eV off, no better than no change), and oxynitrides, the interface's own dipole and the other properties are unchecked.", "properties": {"barrier for holes": {"bar": "missed, with an error in a change of 0.63 eV, where 0.5 was allowed and predicting no change gives 1.03", "least_change_taken_as_resolved": "0.65 eV"}}, "failed": {"barrier for electrons": "an error in a change of 1.63 eV, against a bar of 0.50 and 1.60 for predicting no change"}}, "known_limit": "Against 12 measured cases on GaN and SiC, ten of this method's conduction edges were within about 0.8 eV, as often high as low. MgO's was about 3 eV too low, and that of an oxide of Al and Ti 1.5 eV too high. So a change in the barrier for electrons between insulators was no better than predicting none.", "caveats": ["By our own rule, a cell is partly crystallised if its cations' strongest Bragg peak is over half a perfect crystal's. Glassy ones have 0.15 to 0.4 of it, and some lie between.", "The hybrid's gaps of these glasses can miss those of real films by about 2 eV either way. Silica's is 9.9 eV against a measured 8.9 (Afanas'ev and Stesmans, 2000), and MgO's barriers on GaN are 2.3 eV for holes and 0.1 for electrons, against a measured 1.2 and 2.8 (Supardan and colleagues, 2019)."], "against_photoemission": "This very pair wasn't compared. In the check's Si₃N₄ on GaN, the barrier for holes is 0.53 eV above one group's measured value. Nitrogen moves the valence edge, and this design may miss by another amount.", "quench_ps": 13.8, "partly_crystallised": false, "strongest_bragg_peak_of_the_cations": 0.165, "barriers_ev": {"electrons": 2.739, "holes": -0.364}, "r2scan_gap_at_one_k_point_ev": 1.061, "largest_force_left_ev_angstrom": 0.073, "structure_from_learned_potential": {"lattice_angstrom": [[9.567, 5.524, 0.0], [-9.567, 5.524, 0.0], [0.0, 0.0, 47.407]], "sites_fractional": [["Ga", 0.0088, 0.5221, 0.5936], ["Ga", 0.1943, 0.8524, 0.5897], ["Ga", 0.0027, 0.0159, 0.5911], ["Ga", 0.1701, 0.3425, 0.5953], ["Ga", 0.3477, 0.681, 0.5919], ["Ga", 0.3399, 0.1768, 0.5911], ["Ga", 0.5048, 0.5041, 0.594], ["Ga", 0.6765, 0.8461, 0.5911], ["Ga", 0.512, 0.0091, 0.5926], ["Ga", 0.6667, 0.3351, 0.5895], ["Ga", 0.8263, 0.6625, 0.5828], ["Ga", 0.8395, 0.1803, 0.5921], ["N", 0.1796, 0.6791, 0.5777], ["N", 0.3515, 0.0174, 0.5766], ["N", 0.1721, 0.1766, 0.5787], ["N", 0.3395, 0.5067, 0.5807], ["N", 0.5108, 0.8444, 0.5767], ["N", 0.505, 0.3423, 0.5774], ["N", 0.6645, 0.6711, 0.5779], ["N", 0.8388, 0.014, 0.5768], ["N", 0.6724, 0.1747, 0.577], ["N", 0.8336, 0.4997, 0.5771], ["N", 0.999, 0.8344, 0.5819], ["N", 0.0083, 0.3508, 0.5803], ["Ga", 0.1687, 0.6672, 0.5369], ["Ga", 0.3375, 0.0033, 0.5363], ["Ga", 0.1681, 0.1693, 0.5374], ["Ga", 0.3336, 0.5004, 0.5383], ["Ga", 0.5008, 0.8351, 0.5367], ["Ga", 0.5004, 0.3344, 0.5367], ["Ga", 0.6628, 0.6668, 0.5361], ["Ga", 0.833, 0.002, 0.5365], ["Ga", 0.6667, 0.1661, 0.5366], ["Ga", 0.8336, 0.4968, 0.5357], ["Ga", 0.0019, 0.8355, 0.5362], ["Ga", 0.0016, 0.3354, 0.5383], ["N", 0.0, 0.5, 0.5236], ["N", 0.1667, 0.8333, 0.5236], ["N", 0.0, 0.0, 0.5236], ["N", 0.1667, 0.3333, 0.5236], ["N", 0.3333, 0.6667, 0.5236], ["N", 0.3333, 0.1667, 0.5236], ["N", 0.5, 0.5, 0.5236], ["N", 0.6667, 0.8333, 0.5236], ["N", 0.5, 0.0, 0.5236], ["N", 0.6667, 0.3333, 0.5236], ["N", 0.8333, 0.6667, 0.5236], ["N", 0.8333, 0.1667, 0.5236], ["Ga", 0.0, 0.5, 0.4823], ["Ga", 0.1667, 0.8333, 0.4823], ["Ga", 0.0, 0.0, 0.4823], ["Ga", 0.1667, 0.3333, 0.4823], ["Ga", 0.3333, 0.6667, 0.4823], ["Ga", 0.3333, 0.1667, 0.4823], ["Ga", 0.5, 0.5, 0.4823], ["Ga", 0.6667, 0.8333, 0.4823], ["Ga", 0.5, 0.0, 0.4823], ["Ga", 0.6667, 0.3333, 0.4823], ["Ga", 0.8333, 0.6667, 0.4823], ["Ga", 0.8333, 0.1667, 0.4823], ["N", 0.1667, 0.6667, 0.4688], ["N", 0.3333, 1.0, 0.4688], ["N", 0.1667, 0.1667, 0.4688], ["N", 0.3333, 0.5, 0.4688], ["N", 0.5, 0.8333, 0.4688], ["N", 0.5, 0.3333, 0.4688], ["N", 0.6667, 0.6667, 0.4688], ["N", 0.8333, 1.0, 0.4688], ["N", 0.6667, 0.1667, 0.4688], ["N", 0.8333, 0.5, 0.4688], ["N", 0.0, 0.8333, 0.4688], ["N", 1.0, 0.3333, 0.4688], ["Ga", 0.1667, 0.6667, 0.4275], ["Ga", 0.3333, 1.0, 0.4275], ["Ga", 0.1667, 0.1667, 0.4275], ["Ga", 0.3333, 0.5, 0.4275], ["Ga", 0.5, 0.8333, 0.4275], ["Ga", 0.5, 0.3333, 0.4275], ["Ga", 0.6667, 0.6667, 0.4275], ["Ga", 0.8333, 1.0, 0.4275], ["Ga", 0.6667, 0.1667, 0.4275], ["Ga", 0.8333, 0.5, 0.4275], ["Ga", 0.0, 0.8333, 0.4275], ["Ga", 1.0, 0.3333, 0.4275], ["N", 0.0, 0.5, 0.414], ["N", 0.1667, 0.8333, 0.414], ["N", 0.0, 0.0, 0.414], ["N", 0.1667, 0.3333, 0.414], ["N", 0.3333, 0.6667, 0.414], ["N", 0.3333, 0.1667, 0.414], ["N", 0.5, 0.5, 0.414], ["N", 0.6667, 0.8333, 0.414], ["N", 0.5, 0.0, 0.414], ["N", 0.6667, 0.3333, 0.414], ["N", 0.8333, 0.6667, 0.414], ["N", 0.8333, 0.1667, 0.414], ["Ga", 0.0, 0.5, 0.3727], ["Ga", 0.1667, 0.8333, 0.3727], ["Ga", 0.0, 0.0, 0.3727], ["Ga", 0.1667, 0.3333, 0.3727], ["Ga", 0.3333, 0.6667, 0.3727], ["Ga", 0.3333, 0.1667, 0.3727], ["Ga", 0.5, 0.5, 0.3727], ["Ga", 0.6667, 0.8333, 0.3727], ["Ga", 0.5, 0.0, 0.3727], ["Ga", 0.6667, 0.3333, 0.3727], ["Ga", 0.8333, 0.6667, 0.3727], ["Ga", 0.8333, 0.1667, 0.3727], ["N", 0.1667, 0.6667, 0.3592], ["N", 0.3333, 1.0, 0.3592], ["N", 0.1667, 0.1667, 0.3592], ["N", 0.3333, 0.5, 0.3592], ["N", 0.5, 0.8333, 0.3592], ["N", 0.5, 0.3333, 0.3592], ["N", 0.6667, 0.6667, 0.3592], ["N", 0.8333, 1.0, 0.3592], ["N", 0.6667, 0.1667, 0.3592], ["N", 0.8333, 0.5, 0.3592], ["N", 0.0, 0.8333, 0.3592], ["N", 1.0, 0.3333, 0.3592], ["H", 0.3333, 1.0, 0.3377], ["H", 0.1667, 0.1667, 0.3377], ["H", 0.3333, 0.5, 0.3377], ["H", 0.5, 0.8333, 0.3377], ["H", 0.6667, 0.6667, 0.3377], ["H", 0.6667, 0.1667, 0.3377], ["H", 0.8333, 0.5, 0.3377], ["H", 0.0, 0.8333, 0.3377], ["H", 1.0, 0.3333, 0.3377], ["Ga", 0.9988, 0.4927, 0.0022], ["Ga", 0.1663, 0.8323, 0.0067], ["Ga", 0.9896, 0.9922, 0.0019], ["Ga", 0.1597, 0.3198, 0.0007], ["Ga", 0.3302, 0.6583, 0.9984], ["Ga", 0.3305, 0.1637, 0.9973], ["Ga", 0.5029, 0.5011, 0.0027], ["Ga", 0.6581, 0.8265, 0.9978], ["Ga", 0.4926, 0.9915, 0.0002], ["Ga", 0.6622, 0.3315, 0.9985], ["Ga", 0.8352, 0.661, 0.0008], ["Ga", 0.8267, 0.1614, 0.9999], ["N", 0.1671, 0.6642, 0.0129], ["N", 0.3315, 0.0007, 0.0139], ["N", 0.1619, 0.1548, 0.0138], ["N", 0.3268, 0.4922, 0.0133], ["N", 0.4931, 0.824, 0.0135], ["N", 0.4961, 0.3292, 0.0131], ["N", 0.6736, 0.6707, 0.0142], ["N", 0.8248, 0.9942, 0.0139], ["N", 0.659, 0.1619, 0.0122], ["N", 0.8312, 0.4934, 0.0146], ["N", 0.9994, 0.8316, 0.0145], ["N", 0.996, 0.3257, 0.0148], ["Ga", 0.1674, 0.665, 0.0555], ["Ga", 0.335, 0.0025, 0.0554], ["Ga", 0.1668, 0.1653, 0.0548], ["Ga", 0.3322, 0.4991, 0.0547], ["Ga", 0.4998, 0.8318, 0.0545], ["Ga", 0.4998, 0.3324, 0.0545], ["Ga", 0.6683, 0.6687, 0.055], ["Ga", 0.8314, 0.9992, 0.0548], ["Ga", 0.6662, 0.1667, 0.0542], ["Ga", 0.8325, 0.4988, 0.0551], ["Ga", 0.9986, 0.8332, 0.056], ["Ga", 0.9994, 0.3315, 0.0553], ["N", 0.0, 0.5, 0.0683], ["N", 0.1667, 0.8333, 0.0683], ["N", 0.0, 0.0, 0.0683], ["N", 0.1667, 0.3333, 0.0683], ["N", 0.3333, 0.6667, 0.0683], ["N", 0.3333, 0.1667, 0.0683], ["N", 0.5, 0.5, 0.0683], ["N", 0.6667, 0.8333, 0.0683], ["N", 0.5, 0.0, 0.0683], ["N", 0.6667, 0.3333, 0.0683], ["N", 0.8333, 0.6667, 0.0683], ["N", 0.8333, 0.1667, 0.0683], ["Ga", 0.0, 0.5, 0.1096], ["Ga", 0.1667, 0.8333, 0.1096], ["Ga", 0.0, 0.0, 0.1096], ["Ga", 0.1667, 0.3333, 0.1096], ["Ga", 0.3333, 0.6667, 0.1096], ["Ga", 0.3333, 0.1667, 0.1096], ["Ga", 0.5, 0.5, 0.1096], ["Ga", 0.6667, 0.8333, 0.1096], ["Ga", 0.5, 0.0, 0.1096], ["Ga", 0.6667, 0.3333, 0.1096], ["Ga", 0.8333, 0.6667, 0.1096], ["Ga", 0.8333, 0.1667, 0.1096], ["N", 0.1667, 0.6667, 0.1231], ["N", 0.3333, 1.0, 0.1231], ["N", 0.1667, 0.1667, 0.1231], ["N", 0.3333, 0.5, 0.1231], ["N", 0.5, 0.8333, 0.1231], ["N", 0.5, 0.3333, 0.1231], ["N", 0.6667, 0.6667, 0.1231], ["N", 0.8333, 1.0, 0.1231], ["N", 0.6667, 0.1667, 0.1231], ["N", 0.8333, 0.5, 0.1231], ["N", 0.0, 0.8333, 0.1231], ["N", 1.0, 0.3333, 0.1231], ["Ga", 0.1667, 0.6667, 0.1644], ["Ga", 0.3333, 1.0, 0.1644], ["Ga", 0.1667, 0.1667, 0.1644], ["Ga", 0.3333, 0.5, 0.1644], ["Ga", 0.5, 0.8333, 0.1644], ["Ga", 0.5, 0.3333, 0.1644], ["Ga", 0.6667, 0.6667, 0.1644], ["Ga", 0.8333, 1.0, 0.1644], ["Ga", 0.6667, 0.1667, 0.1644], ["Ga", 0.8333, 0.5, 0.1644], ["Ga", 0.0, 0.8333, 0.1644], ["Ga", 1.0, 0.3333, 0.1644], ["N", 0.0, 0.5, 0.1779], ["N", 0.1667, 0.8333, 0.1779], ["N", 0.0, 0.0, 0.1779], ["N", 0.1667, 0.3333, 0.1779], ["N", 0.3333, 0.6667, 0.1779], ["N", 0.3333, 0.1667, 0.1779], ["N", 0.5, 0.5, 0.1779], ["N", 0.6667, 0.8333, 0.1779], ["N", 0.5, 0.0, 0.1779], ["N", 0.6667, 0.3333, 0.1779], ["N", 0.8333, 0.6667, 0.1779], ["N", 0.8333, 0.1667, 0.1779], ["Ga", 0.0, 0.5, 0.2191], ["Ga", 0.1667, 0.8333, 0.2191], ["Ga", 0.0, 0.0, 0.2191], ["Ga", 0.1667, 0.3333, 0.2191], ["Ga", 0.3333, 0.6667, 0.2191], ["Ga", 0.3333, 0.1667, 0.2191], ["Ga", 0.5, 0.5, 0.2191], ["Ga", 0.6667, 0.8333, 0.2191], ["Ga", 0.5, 0.0, 0.2191], ["Ga", 0.6667, 0.3333, 0.2191], ["Ga", 0.8333, 0.6667, 0.2191], ["Ga", 0.8333, 0.1667, 0.2191], ["N", 0.1667, 0.6667, 0.2326], ["N", 0.3333, 1.0, 0.2326], ["N", 0.1667, 0.1667, 0.2326], ["N", 0.3333, 0.5, 0.2326], ["N", 0.5, 0.8333, 0.2326], ["N", 0.5, 0.3333, 0.2326], ["N", 0.6667, 0.6667, 0.2326], ["N", 0.8333, 1.0, 0.2326], ["N", 0.6667, 0.1667, 0.2326], ["N", 0.8333, 0.5, 0.2326], ["N", 0.0, 0.8333, 0.2326], ["N", 1.0, 0.3333, 0.2326], ["H", 0.3333, 1.0, 0.2542], ["H", 0.1667, 0.1667, 0.2542], ["H", 0.3333, 0.5, 0.2542], ["H", 0.5, 0.8333, 0.2542], ["H", 0.6667, 0.6667, 0.2542], ["H", 0.6667, 0.1667, 0.2542], ["H", 0.8333, 0.5, 0.2542], ["H", 0.0, 0.8333, 0.2542], ["H", 1.0, 0.3333, 0.2542], ["O", 0.0457, 0.7198, 0.8446], ["N", 0.9357, 0.4218, 0.8651], ["N", 0.2284, 0.0488, 0.6806], ["Si", 0.7918, 0.3336, 0.7898], ["Si", 0.8431, 0.926, 0.6478], ["N", 0.2953, 0.98, 0.9021], ["Si", 0.2574, 0.607, 0.8069], ["N", 0.2365, 0.3567, 0.6904], ["N", 0.5041, 0.8193, 0.6767], ["Si", 0.5253, 0.7562, 0.8091], ["O", 0.9308, 0.5855, 0.6801], ["O", 0.5607, 0.1523, 0.7303], ["N", 0.9338, 0.982, 0.7337], ["N", 0.2554, 0.1813, 0.7367], ["N", 0.2071, 0.0581, 0.82], ["N", 0.7018, 0.2097, 0.6801], ["N", 0.4929, 0.3316, 0.8278], ["Si", 0.1834, 0.8973, 0.6995], ["Si", 0.6698, 0.9997, 0.8558], ["Si", 0.2287, 0.2459, 0.9404], ["Si", 0.35, 0.5567, 0.8512], ["Si", 0.9238, 0.1192, 0.7504], ["N", 0.3336, 0.3136, 0.7891], ["O", 0.5197, 0.1905, 0.9214], ["O", 0.3235, 0.4491, 0.7458], ["O", 0.3856, 0.7651, 0.8026], ["Si", 0.6718, 0.1796, 0.6439], ["N", 0.6676, 0.165, 0.7872], ["Si", 0.7334, 0.0676, 0.8052], ["Si", 0.8419, 0.8876, 0.8931], ["Si", 0.1326, 0.9739, 0.8989], ["Si", 0.8651, 0.5047, 0.9511], ["O", 0.428, 0.9417, 0.9635], ["Si", 0.6508, 0.8889, 0.7596], ["N", 0.8245, 0.0103, 0.6769], ["Si", 0.4748, 0.8458, 0.9464], ["Si", 0.6377, 0.3512, 0.9259], ["O", 0.9755, 0.0332, 0.6284], ["Si", 0.5363, 0.0872, 0.7629], ["Si", 0.5083, 0.3352, 0.6455], ["Si", 0.7529, 0.5756, 0.8951], ["N", 0.8241, 0.4739, 0.9138], ["O", 0.3636, 0.4419, 0.8703], ["Si", 0.3286, 0.4949, 0.7134], ["Si", 0.9113, 0.7926, 0.9418], ["Si", 0.897, 0.7143, 0.6841], ["N", 0.7663, 0.6004, 0.8586], ["Si", 0.2571, 0.0488, 0.6463], ["O", 0.9791, 0.2966, 0.6751], ["N", 0.5154, 0.6391, 0.912], ["N", 0.2155, 0.1491, 0.91], ["N", 0.7972, 0.1471, 0.8385], ["Al", 0.1636, 0.5629, 0.9328], ["N", 0.0127, 0.8074, 0.7111], ["N", 0.6368, 0.8716, 0.9579], ["Si", 0.2643, 0.0459, 0.7525], ["Si", 0.5405, 0.7757, 0.8929], ["N", 0.1856, 0.912, 0.6264], ["N", 0.5871, 0.4413, 0.9031], ["O", 0.8913, 0.9083, 0.9639], ["Si", 0.5402, 0.8611, 0.6427], ["Si", 0.5137, 0.73, 0.705], ["N", 0.6541, 0.8412, 0.7255], ["N", 0.6281, 0.755, 0.7817], ["N", 0.5144, 0.327, 0.683], ["O", 0.53, 0.935, 0.7602], ["N", 0.3981, 0.1005, 0.7767], ["N", 0.7757, 0.394, 0.8214], ["N", 0.9015, 0.8055, 0.655], ["Si", 0.2393, 0.2969, 0.7591], ["Si", 0.1404, 0.3798, 0.6642], ["O", 0.882, 0.0067, 0.918], ["O", 0.3913, 0.7382, 0.6286], ["N", 0.9986, 0.6155, 0.6267], ["O", 0.9354, 0.3241, 0.8036], ["N", 0.1231, 0.2785, 0.9621], ["Si", 0.0764, 0.936, 0.8027], ["O", 0.3056, 0.8268, 0.8618], ["O", 0.2804, 0.9498, 0.7276], ["O", 0.8186, 0.2198, 0.629], ["Si", 0.9275, 0.7596, 0.8482], ["N", 0.8325, 0.1345, 0.7225], ["N", 0.0359, 0.3695, 0.9168], ["N", 0.8024, 0.0276, 0.7761], ["N", 0.2062, 0.5594, 0.8408], ["N", 0.3603, 0.2008, 0.6315], ["Si", 0.9664, 0.8515, 0.7428], ["N", 0.8898, 0.4244, 0.7616], ["Si", 0.6064, 0.4974, 0.7019], ["N", 0.9068, 0.8148, 0.8137], ["N", 0.4291, 0.5733, 0.8182], ["Si", 0.4003, 0.928, 0.8859], ["Si", 0.6216, 0.2675, 0.7048], ["Si", 0.3594, 0.185, 0.8064], ["Al", 0.1498, 0.6671, 0.8634], ["Si", 0.76, 0.7116, 0.7889], ["N", 0.8981, 0.6645, 0.9628], ["O", 0.4591, 0.709, 0.8637], ["N", 0.3154, 0.1689, 0.9579], ["N", 0.336, 0.651, 0.713], ["O", 0.1984, 0.7858, 0.6783], ["N", 0.3394, 0.4108, 0.9286], ["N", 0.8383, 0.6992, 0.7581], ["N", 0.6853, 0.8567, 0.6304], ["Si", 0.0516, 0.599, 0.6588], ["Si", 0.4468, 0.468, 0.9001], ["O", 0.0639, 0.8872, 0.9286], ["N", 0.0656, 0.2683, 0.7617], ["N", 0.1738, 0.5485, 0.7781], ["O", 0.6352, 0.3043, 0.6318], ["N", 0.8419, 0.1533, 0.9596], ["Si", 0.8049, 0.9921, 0.9485], ["Si", 0.4708, 0.4496, 0.8063], ["Si", 0.9905, 0.3023, 0.9489], ["N", 0.6849, 0.4262, 0.7224], ["N", 0.9856, 0.9022, 0.8741], ["N", 0.165, 0.546, 0.6632], ["N", 0.9985, 0.4703, 0.9617], ["N", 0.1007, 0.9301, 0.7674], ["Al", 0.8232, 0.5314, 0.7465], ["Al", 0.3096, 0.7083, 0.6785], ["Si", 0.8049, 0.9683, 0.7114], ["O", 0.1673, 0.3356, 0.6336], ["N", 0.6285, 0.9153, 0.8237], ["Si", 0.0335, 0.4026, 0.7735], ["O", 0.537, 0.5684, 0.9669], ["O", 0.5548, 0.033, 0.8701], ["O", 0.5413, 0.4815, 0.6317], ["N", 0.1143, 0.6255, 0.9019], ["Al", 0.2817, 0.2199, 0.6985], ["N", 0.6978, 0.3783, 0.9598], ["Si", 0.6746, 0.4604, 0.8311], ["Si", 0.4355, 0.5725, 0.9438], ["Si", 0.8385, 0.1744, 0.6878], ["N", 0.5441, 0.018, 0.6331], ["Si", 0.349, 0.1185, 0.9253], ["N", 0.7031, 0.8929, 0.8785], ["Al", 0.0049, 0.7859, 0.6282], ["Si", 0.9754, 0.4586, 0.8977], ["N", 0.6553, 0.5493, 0.8027], ["N", 0.4664, 0.8574, 0.9108], ["Si", 0.8685, 0.3249, 0.8386], ["N", 0.8023, 0.7335, 0.9124], ["N", 0.5018, 0.5643, 0.7052], ["O", 0.7398, 0.6475, 0.6936], ["N", 0.3438, 0.6585, 0.9551]]}, "structure_after_r2scan": {"lattice_angstrom": [[9.567, 5.524, 0.0], [-9.567, 5.524, 0.0], [0.0, 0.0, 47.407]], "sites_fractional": [["Ga", 0.0092, 0.5212, 0.594], ["Ga", 0.1937, 0.8505, 0.5902], ["Ga", 0.0021, 0.0136, 0.5913], ["Ga", 0.1698, 0.3408, 0.5957], ["Ga", 0.3476, 0.6794, 0.5917], ["Ga", 0.3399, 0.1752, 0.5914], ["Ga", 0.5049, 0.5026, 0.5943], ["Ga", 0.6756, 0.8448, 0.5914], ["Ga", 0.5119, 0.0071, 0.593], ["Ga", 0.6665, 0.3331, 0.59], ["Ga", 0.8267, 0.6613, 0.5844], ["Ga", 0.8391, 0.1785, 0.5922], ["N", 0.1797, 0.6781, 0.5777], ["N", 0.3513, 0.0158, 0.5768], ["N", 0.1719, 0.1751, 0.5789], ["N", 0.3395, 0.5048, 0.5806], ["N", 0.511, 0.8438, 0.5766], ["N", 0.5054, 0.3408, 0.5775], ["N", 0.6653, 0.67, 0.5782], ["N", 0.8386, 0.0126, 0.5768], ["N", 0.6717, 0.1731, 0.5771], ["N", 0.8334, 0.4984, 0.5775], ["N", 0.9994, 0.8336, 0.5811], ["N", 0.0083, 0.3494, 0.5804], ["Ga", 0.1687, 0.6673, 0.5371], ["Ga", 0.3375, 0.0031, 0.5366], ["Ga", 0.1679, 0.1691, 0.5377], ["Ga", 0.3337, 0.5001, 0.5386], ["Ga", 0.501, 0.8352, 0.5368], ["Ga", 0.5005, 0.3343, 0.5369], ["Ga", 0.6633, 0.6667, 0.5366], ["Ga", 0.833, 0.0019, 0.5368], ["Ga", 0.6666, 0.166, 0.5368], ["Ga", 0.8334, 0.497, 0.5361], ["Ga", 0.0015, 0.8352, 0.5368], ["Ga", 0.0017, 0.3355, 0.5386], ["N", 0.0, 0.5, 0.5236], ["N", 0.1667, 0.8333, 0.5236], ["N", 0.0, 0.0, 0.5236], ["N", 0.1667, 0.3333, 0.5236], ["N", 0.3333, 0.6667, 0.5236], ["N", 0.3333, 0.1667, 0.5236], ["N", 0.5, 0.5, 0.5236], ["N", 0.6667, 0.8333, 0.5236], ["N", 0.5, 0.0, 0.5236], ["N", 0.6667, 0.3333, 0.5236], ["N", 0.8333, 0.6667, 0.5236], ["N", 0.8333, 0.1667, 0.5236], ["Ga", 0.0, 0.5, 0.4823], ["Ga", 0.1667, 0.8333, 0.4823], ["Ga", 0.0, 0.0, 0.4823], ["Ga", 0.1667, 0.3333, 0.4823], ["Ga", 0.3333, 0.6667, 0.4823], ["Ga", 0.3333, 0.1667, 0.4823], ["Ga", 0.5, 0.5, 0.4823], ["Ga", 0.6667, 0.8333, 0.4823], ["Ga", 0.5, 0.0, 0.4823], ["Ga", 0.6667, 0.3333, 0.4823], ["Ga", 0.8333, 0.6667, 0.4823], ["Ga", 0.8333, 0.1667, 0.4823], ["N", 0.1667, 0.6667, 0.4688], ["N", 0.3333, 1.0, 0.4688], ["N", 0.1667, 0.1667, 0.4688], ["N", 0.3333, 0.5, 0.4688], ["N", 0.5, 0.8333, 0.4688], ["N", 0.5, 0.3333, 0.4688], ["N", 0.6667, 0.6667, 0.4688], ["N", 0.8333, 1.0, 0.4688], ["N", 0.6667, 0.1667, 0.4688], ["N", 0.8333, 0.5, 0.4688], ["N", 0.0, 0.8333, 0.4688], ["N", 1.0, 0.3333, 0.4688], ["Ga", 0.1667, 0.6667, 0.4275], ["Ga", 0.3333, 1.0, 0.4275], ["Ga", 0.1667, 0.1667, 0.4275], ["Ga", 0.3333, 0.5, 0.4275], ["Ga", 0.5, 0.8333, 0.4275], ["Ga", 0.5, 0.3333, 0.4275], ["Ga", 0.6667, 0.6667, 0.4275], ["Ga", 0.8333, 1.0, 0.4275], ["Ga", 0.6667, 0.1667, 0.4275], ["Ga", 0.8333, 0.5, 0.4275], ["Ga", 0.0, 0.8333, 0.4275], ["Ga", 1.0, 0.3333, 0.4275], ["N", 0.0, 0.5, 0.414], ["N", 0.1667, 0.8333, 0.414], ["N", 0.0, 0.0, 0.414], ["N", 0.1667, 0.3333, 0.414], ["N", 0.3333, 0.6667, 0.414], ["N", 0.3333, 0.1667, 0.414], ["N", 0.5, 0.5, 0.414], ["N", 0.6667, 0.8333, 0.414], ["N", 0.5, 0.0, 0.414], ["N", 0.6667, 0.3333, 0.414], ["N", 0.8333, 0.6667, 0.414], ["N", 0.8333, 0.1667, 0.414], ["Ga", 0.0, 0.5, 0.3727], ["Ga", 0.1667, 0.8333, 0.3727], ["Ga", 0.0, 0.0, 0.3727], ["Ga", 0.1667, 0.3333, 0.3727], ["Ga", 0.3333, 0.6667, 0.3727], ["Ga", 0.3333, 0.1667, 0.3727], ["Ga", 0.5, 0.5, 0.3727], ["Ga", 0.6667, 0.8333, 0.3727], ["Ga", 0.5, 0.0, 0.3727], ["Ga", 0.6667, 0.3333, 0.3727], ["Ga", 0.8333, 0.6667, 0.3727], ["Ga", 0.8333, 0.1667, 0.3727], ["N", 0.1667, 0.6667, 0.3592], ["N", 0.3333, 1.0, 0.3592], ["N", 0.1667, 0.1667, 0.3592], ["N", 0.3333, 0.5, 0.3592], ["N", 0.5, 0.8333, 0.3592], ["N", 0.5, 0.3333, 0.3592], ["N", 0.6667, 0.6667, 0.3592], ["N", 0.8333, 1.0, 0.3592], ["N", 0.6667, 0.1667, 0.3592], ["N", 0.8333, 0.5, 0.3592], ["N", 0.0, 0.8333, 0.3592], ["N", 1.0, 0.3333, 0.3592], ["H", 0.3333, 1.0, 0.3377], ["H", 0.1667, 0.1667, 0.3377], ["H", 0.3333, 0.5, 0.3377], ["H", 0.5, 0.8333, 0.3377], ["H", 0.6667, 0.6667, 0.3377], ["H", 0.6667, 0.1667, 0.3377], ["H", 0.8333, 0.5, 0.3377], ["H", 0.0, 0.8333, 0.3377], ["H", 1.0, 0.3333, 0.3377], ["Ga", 0.9953, 0.4899, 0.0019], ["Ga", 0.1645, 0.8303, 0.0055], ["Ga", 0.9873, 0.9898, 0.0013], ["Ga", 0.1566, 0.3169, 0.0006], ["Ga", 0.3276, 0.6555, 0.9982], ["Ga", 0.3276, 0.1612, 0.9971], ["Ga", 0.5002, 0.4988, 0.0024], ["Ga", 0.6554, 0.8244, 0.9977], ["Ga", 0.4894, 0.9882, 1.0], ["Ga", 0.6593, 0.3289, 0.9982], ["Ga", 0.8328, 0.6584, 0.0004], ["Ga", 0.8239, 0.158, 0.9997], ["N", 0.1646, 0.6619, 0.0128], ["N", 0.3294, 0.9986, 0.0139], ["N", 0.1597, 0.1526, 0.0138], ["N", 0.3244, 0.4899, 0.0134], ["N", 0.4905, 0.8215, 0.0137], ["N", 0.4939, 0.3274, 0.013], ["N", 0.6713, 0.6683, 0.014], ["N", 0.823, 0.9918, 0.0139], ["N", 0.6564, 0.159, 0.0121], ["N", 0.8284, 0.4912, 0.0147], ["N", 0.9975, 0.8293, 0.0142], ["N", 0.9931, 0.3231, 0.0147], ["Ga", 0.1673, 0.6651, 0.0551], ["Ga", 0.3345, 0.0021, 0.0551], ["Ga", 0.1665, 0.165, 0.0546], ["Ga", 0.3318, 0.4988, 0.0545], ["Ga", 0.4994, 0.8316, 0.0544], ["Ga", 0.4995, 0.3322, 0.0542], ["Ga", 0.6681, 0.6685, 0.0547], ["Ga", 0.8314, 0.999, 0.0546], ["Ga", 0.6657, 0.1664, 0.0539], ["Ga", 0.832, 0.4986, 0.055], ["Ga", 0.9986, 0.8332, 0.0556], ["Ga", 0.9991, 0.3313, 0.0551], ["N", 0.0, 0.5, 0.0683], ["N", 0.1667, 0.8333, 0.0683], ["N", 0.0, 0.0, 0.0683], ["N", 0.1667, 0.3333, 0.0683], ["N", 0.3333, 0.6667, 0.0683], ["N", 0.3333, 0.1667, 0.0683], ["N", 0.5, 0.5, 0.0683], ["N", 0.6667, 0.8333, 0.0683], ["N", 0.5, 0.0, 0.0683], ["N", 0.6667, 0.3333, 0.0683], ["N", 0.8333, 0.6667, 0.0683], ["N", 0.8333, 0.1667, 0.0683], ["Ga", 0.0, 0.5, 0.1096], ["Ga", 0.1667, 0.8333, 0.1096], ["Ga", 0.0, 0.0, 0.1096], ["Ga", 0.1667, 0.3333, 0.1096], ["Ga", 0.3333, 0.6667, 0.1096], ["Ga", 0.3333, 0.1667, 0.1096], ["Ga", 0.5, 0.5, 0.1096], ["Ga", 0.6667, 0.8333, 0.1096], ["Ga", 0.5, 0.0, 0.1096], ["Ga", 0.6667, 0.3333, 0.1096], ["Ga", 0.8333, 0.6667, 0.1096], ["Ga", 0.8333, 0.1667, 0.1096], ["N", 0.1667, 0.6667, 0.1231], ["N", 0.3333, 1.0, 0.1231], ["N", 0.1667, 0.1667, 0.1231], ["N", 0.3333, 0.5, 0.1231], ["N", 0.5, 0.8333, 0.1231], ["N", 0.5, 0.3333, 0.1231], ["N", 0.6667, 0.6667, 0.1231], ["N", 0.8333, 1.0, 0.1231], ["N", 0.6667, 0.1667, 0.1231], ["N", 0.8333, 0.5, 0.1231], ["N", 0.0, 0.8333, 0.1231], ["N", 1.0, 0.3333, 0.1231], ["Ga", 0.1667, 0.6667, 0.1644], ["Ga", 0.3333, 1.0, 0.1644], ["Ga", 0.1667, 0.1667, 0.1644], ["Ga", 0.3333, 0.5, 0.1644], ["Ga", 0.5, 0.8333, 0.1644], ["Ga", 0.5, 0.3333, 0.1644], ["Ga", 0.6667, 0.6667, 0.1644], ["Ga", 0.8333, 1.0, 0.1644], ["Ga", 0.6667, 0.1667, 0.1644], ["Ga", 0.8333, 0.5, 0.1644], ["Ga", 0.0, 0.8333, 0.1644], ["Ga", 1.0, 0.3333, 0.1644], ["N", 0.0, 0.5, 0.1779], ["N", 0.1667, 0.8333, 0.1779], ["N", 0.0, 0.0, 0.1779], ["N", 0.1667, 0.3333, 0.1779], ["N", 0.3333, 0.6667, 0.1779], ["N", 0.3333, 0.1667, 0.1779], ["N", 0.5, 0.5, 0.1779], ["N", 0.6667, 0.8333, 0.1779], ["N", 0.5, 0.0, 0.1779], ["N", 0.6667, 0.3333, 0.1779], ["N", 0.8333, 0.6667, 0.1779], ["N", 0.8333, 0.1667, 0.1779], ["Ga", 0.0, 0.5, 0.2191], ["Ga", 0.1667, 0.8333, 0.2191], ["Ga", 0.0, 0.0, 0.2191], ["Ga", 0.1667, 0.3333, 0.2191], ["Ga", 0.3333, 0.6667, 0.2191], ["Ga", 0.3333, 0.1667, 0.2191], ["Ga", 0.5, 0.5, 0.2191], ["Ga", 0.6667, 0.8333, 0.2191], ["Ga", 0.5, 0.0, 0.2191], ["Ga", 0.6667, 0.3333, 0.2191], ["Ga", 0.8333, 0.6667, 0.2191], ["Ga", 0.8333, 0.1667, 0.2191], ["N", 0.1667, 0.6667, 0.2326], ["N", 0.3333, 1.0, 0.2326], ["N", 0.1667, 0.1667, 0.2326], ["N", 0.3333, 0.5, 0.2326], ["N", 0.5, 0.8333, 0.2326], ["N", 0.5, 0.3333, 0.2326], ["N", 0.6667, 0.6667, 0.2326], ["N", 0.8333, 1.0, 0.2326], ["N", 0.6667, 0.1667, 0.2326], ["N", 0.8333, 0.5, 0.2326], ["N", 0.0, 0.8333, 0.2326], ["N", 1.0, 0.3333, 0.2326], ["H", 0.3333, 1.0, 0.2542], ["H", 0.1667, 0.1667, 0.2542], ["H", 0.3333, 0.5, 0.2542], ["H", 0.5, 0.8333, 0.2542], ["H", 0.6667, 0.6667, 0.2542], ["H", 0.6667, 0.1667, 0.2542], ["H", 0.8333, 0.5, 0.2542], ["H", 0.0, 0.8333, 0.2542], ["H", 1.0, 0.3333, 0.2542], ["O", 0.0381, 0.7102, 0.8447], ["N", 0.9389, 0.4162, 0.8647], ["N", 0.2268, 0.0446, 0.6808], ["Si", 0.7866, 0.3247, 0.7903], ["Si", 0.8407, 0.9228, 0.6481], ["N", 0.2902, 0.9763, 0.9013], ["Si", 0.2483, 0.6031, 0.8062], ["N", 0.2322, 0.3517, 0.6912], ["N", 0.4998, 0.8117, 0.6769], ["Si", 0.5208, 0.7463, 0.8086], ["O", 0.927, 0.581, 0.6795], ["O", 0.5581, 0.1455, 0.7305], ["N", 0.9326, 0.978, 0.7342], ["N", 0.2516, 0.1742, 0.7373], ["N", 0.2024, 0.0487, 0.8203], ["N", 0.7007, 0.2057, 0.6803], ["N", 0.4907, 0.322, 0.8277], ["Si", 0.1776, 0.8924, 0.6997], ["Si", 0.6629, 0.9903, 0.8554], ["Si", 0.2218, 0.2389, 0.9402], ["Si", 0.3448, 0.5489, 0.8504], ["Si", 0.9206, 0.1135, 0.751], ["N", 0.3291, 0.3044, 0.7897], ["O", 0.5129, 0.1848, 0.9217], ["O", 0.3205, 0.4421, 0.7467], ["O", 0.3819, 0.7569, 0.802], ["Si", 0.6706, 0.1761, 0.6443], ["N", 0.663, 0.1568, 0.7875], ["Si", 0.7278, 0.0584, 0.8053], ["Si", 0.8345, 0.8792, 0.8928], ["Si", 0.1257, 0.9672, 0.8984], ["Si", 0.8602, 0.4987, 0.9506], ["O", 0.4198, 0.9329, 0.9638], ["Si", 0.6471, 0.881, 0.7596], ["N", 0.8248, 0.0076, 0.6771], ["Si", 0.4678, 0.8389, 0.9461], ["Si", 0.6315, 0.3457, 0.9257], ["O", 0.973, 0.0291, 0.6284], ["Si", 0.5326, 0.0793, 0.7631], ["Si", 0.5083, 0.3327, 0.6458], ["Si", 0.7458, 0.5688, 0.8946], ["N", 0.8165, 0.4663, 0.9135], ["O", 0.3555, 0.4339, 0.8702], ["Si", 0.3262, 0.4894, 0.7145], ["Si", 0.905, 0.7856, 0.9412], ["Si", 0.8917, 0.7083, 0.6842], ["N", 0.76, 0.5931, 0.8584], ["Si", 0.2559, 0.0474, 0.6466], ["O", 0.9764, 0.2937, 0.6744], ["N", 0.5081, 0.6315, 0.9119], ["N", 0.2065, 0.1406, 0.9103], ["N", 0.7899, 0.1386, 0.8387], ["Al", 0.1571, 0.5558, 0.9327], ["N", 0.0073, 0.803, 0.7109], ["N", 0.6302, 0.866, 0.958], ["Si", 0.2604, 0.038, 0.7528], ["Si", 0.5327, 0.7677, 0.8926], ["N", 0.1828, 0.9119, 0.6264], ["N", 0.58, 0.4342, 0.9028], ["O", 0.8848, 0.9013, 0.9638], ["Si", 0.5359, 0.8566, 0.6431], ["Si", 0.5132, 0.7242, 0.7055], ["N", 0.6543, 0.8368, 0.7253], ["N", 0.6238, 0.7462, 0.7813], ["N", 0.5142, 0.3226, 0.6829], ["O", 0.5269, 0.9276, 0.76], ["N", 0.3942, 0.0919, 0.777], ["N", 0.7735, 0.387, 0.8219], ["N", 0.8973, 0.8011, 0.6551], ["Si", 0.2351, 0.2894, 0.7599], ["Si", 0.1396, 0.3778, 0.6648], ["O", 0.8738, 0.9984, 0.9178], ["O", 0.3904, 0.7359, 0.6279], ["N", 0.0034, 0.6162, 0.627], ["O", 0.9323, 0.3169, 0.8041], ["N", 0.1159, 0.2703, 0.9623], ["Si", 0.0722, 0.9276, 0.8028], ["O", 0.2967, 0.8168, 0.8617], ["O", 0.2757, 0.9427, 0.7275], ["O", 0.8158, 0.216, 0.6287], ["Si", 0.9211, 0.7515, 0.8479], ["N", 0.834, 0.132, 0.7225], ["N", 0.0292, 0.3623, 0.917], ["N", 0.7976, 0.02, 0.7763], ["N", 0.2006, 0.5511, 0.8399], ["N", 0.3606, 0.1984, 0.6316], ["Si", 0.9624, 0.8455, 0.7431], ["N", 0.8828, 0.415, 0.762], ["Si", 0.6027, 0.4901, 0.7021], ["N", 0.9018, 0.8068, 0.8135], ["N", 0.4302, 0.5663, 0.8186], ["Si", 0.3922, 0.9191, 0.8854], ["Si", 0.6196, 0.2616, 0.7053], ["Si", 0.3551, 0.1758, 0.8068], ["Al", 0.1418, 0.6561, 0.8629], ["Si", 0.7556, 0.7037, 0.7887], ["N", 0.8946, 0.6592, 0.9626], ["O", 0.4497, 0.7, 0.8639], ["N", 0.3073, 0.1604, 0.9579], ["N", 0.3364, 0.6469, 0.7145], ["O", 0.192, 0.7786, 0.6784], ["N", 0.3335, 0.4038, 0.9288], ["N", 0.8346, 0.6927, 0.758], ["N", 0.6832, 0.8557, 0.6306], ["Si", 0.0553, 0.6011, 0.6597], ["Si", 0.4389, 0.4604, 0.8998], ["O", 0.0577, 0.8802, 0.9283], ["N", 0.0624, 0.2628, 0.7623], ["N", 0.1652, 0.5456, 0.7774], ["O", 0.6344, 0.3014, 0.6318], ["N", 0.8361, 0.1463, 0.9596], ["Si", 0.7982, 0.9848, 0.9482], ["Si", 0.4678, 0.4405, 0.8064], ["Si", 0.9843, 0.2955, 0.9489], ["N", 0.6815, 0.42, 0.7226], ["N", 0.9786, 0.894, 0.8741], ["N", 0.165, 0.5437, 0.6643], ["N", 0.9924, 0.463, 0.9618], ["N", 0.0975, 0.9219, 0.7675], ["Al", 0.8179, 0.524, 0.7474], ["Al", 0.307, 0.7034, 0.6807], ["Si", 0.8053, 0.9655, 0.7117], ["O", 0.168, 0.336, 0.6338], ["N", 0.6234, 0.9052, 0.8236], ["Si", 0.0276, 0.3956, 0.7738], ["O", 0.5316, 0.5628, 0.9667], ["O", 0.5473, 0.0226, 0.8699], ["O", 0.5411, 0.4785, 0.6317], ["N", 0.108, 0.6184, 0.9021], ["Al", 0.2733, 0.2127, 0.6994], ["N", 0.693, 0.3724, 0.9596], ["Si", 0.6709, 0.452, 0.8309], ["Si", 0.4293, 0.5658, 0.9436], ["Si", 0.8384, 0.1713, 0.688], ["N", 0.541, 0.015, 0.6333], ["Si", 0.3419, 0.1115, 0.9249], ["N", 0.6955, 0.8837, 0.8784], ["Al", 0.0042, 0.7829, 0.6292], ["Si", 0.97, 0.4514, 0.8975], ["N", 0.6525, 0.5391, 0.802], ["N", 0.4587, 0.8498, 0.9108], ["Si", 0.8655, 0.3169, 0.8387], ["N", 0.7944, 0.7254, 0.9124], ["N", 0.4985, 0.5571, 0.7057], ["O", 0.734, 0.6388, 0.6929], ["N", 0.3373, 0.6517, 0.9553]]}, "definitions": "The barrier for holes is the channel's valence edge less the insulator's, and that for electrons is the insulator's conduction edge less the channel's. By our own rule, the glass's valence edge passes over one filled level for every 20 anions, which in oxides usually puts it 0.2 to 0.7 eV under the highest, and with nitrogen can put it further. Its conduction edge passes over up to as many empty levels that are spread over fewer than ten atoms.", "run_times": ["r²SCAN and HSE06 on the channel's crystal (4 atoms): 11 s on 16 vCPUs (Intel Xeon).", "melt, quench and vibrations of the glass with PET-MAD, 6 runs (127 atoms): 2,326 to 2,972 s each on 4 vCPUs (AMD EPYC).", "r²SCAN relaxation of the glass in the DFT code, 6 runs (127 atoms): 97 to 188 s each on 16 vCPUs (AMD EPYC, Intel Xeon).", "levels of the glass in the DFT code, once with HSE06 and twice with dielectric-dependent PBE0, 6 runs (127 atoms): 137 to 743 s each on 16 vCPUs (AMD EPYC, Intel Xeon).", "melt and quench of the insulator on the channel with PET-MAD, 10 runs (314 atoms): 1,447 to 2,770 s each on 16 vCPUs (AMD EPYC).", "r²SCAN relaxation of the stack in the DFT code, 10 runs (404 atoms): 305 to 1,534 s each on 16 vCPUs (AMD EPYC, Intel Xeon)."]}